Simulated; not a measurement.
{"series": "Ions by the loss of Cl from MCl2(NMe2)2, in the gas", "what_changes": "the central atom, M", "about": "These values are gathered from the members' own records, and the series may have further members that aren't given here. A pair of members is compared in the methods that have both. The methods disagree on it if two put it in opposite orders, each by more than any stated margin, and it's otherwise too close to tell if one is within that margin. Signs are counted likewise. A percentage is null where the mean size is within the margin. Agreement between methods doesn't show that they're right.", "quantities": [{"quantity": "the threshold at 0 K of dissociative attachment, with the electron on what is lost, in eV", "methods_and_checks": ["A threshold is the least energy that an electron has to bring for the parts at rest, with no barrier or resonance calculated, and a negative one means that the step gives out energy. Single points in PySCF, in a triple-zeta basis with diffuse functions (quadruple zeta for CCSD(T)), on ωB97X-D3(BJ) structures, with a shared spin–orbit shift and, unless the value is vertical, zero-point energy. A member may never have been made. Each ion has the lowest form that any start reached. Other isomers weren't searched for, and may lie lower. Thresholds of attachment aren't checked against measurements."], "members": [{"member": "e⁻ + TiCl2(NMe2)2 → TiCl(NMe2)2 + Cl⁻", "ωB97M-V": 0.79, "PBE0-D3(BJ)": 0.95, "r²SCAN-D4": 1.17, "B2GP-PLYP-D3(BJ)": 1.25}, {"member": "e⁻ + ZrCl2(NMe2)2 → ZrCl(NMe2)2 + Cl⁻", "ωB97M-V": 1.65, "PBE0-D3(BJ)": 1.63, "r²SCAN-D4": 1.63, "B2GP-PLYP-D3(BJ)": 1.77}, {"member": "e⁻ + HfCl2(NMe2)2 → HfCl(NMe2)2 + Cl⁻", "ωB97M-V": 1.94, "PBE0-D3(BJ)": 1.89, "r²SCAN-D4": 1.89, "B2GP-PLYP-D3(BJ)": 2.02}, {"member": "e⁻ + SiCl2(NMe2)2 → SiCl(NMe2)2 + Cl⁻", "ωB97M-V": 1.44, "PBE0-D3(BJ)": 1.29, "r²SCAN-D4": 1.2, "B2GP-PLYP-D3(BJ)": 1.36, "CCSD(T)": 1.41}, {"member": "e⁻ + GeCl2(NMe2)2 → GeCl(NMe2)2 + Cl⁻", "ωB97M-V": 0.5, "PBE0-D3(BJ)": 0.47, "r²SCAN-D4": 0.34, "B2GP-PLYP-D3(BJ)": 0.54}, {"member": "e⁻ + SnCl2(NMe2)2 → SnCl(NMe2)2 + Cl⁻", "ωB97M-V": 0.13, "PBE0-D3(BJ)": 0.03, "r²SCAN-D4": -0.15, "B2GP-PLYP-D3(BJ)": 0.1}], "agreement": {"margin": 0.05, "all methods": {"on_each_member's_sign": {"agree": 5, "disagree": 1}, "on_each_pair's_order": {"agree": 14, "disagree": 0, "too_close_to_tell": 1}}, "PBE0-D3(BJ) against ωB97M-V": {"on_each_member's_sign": {"agree": 5, "disagree": 0, "too_close_to_tell": 1}, "on_each_pair's_order": {"agree": 15, "disagree": 0}, "mean_difference": -0.0317, "mean_absolute_difference_as_percent_of_the_mean_size": 7.9, "mean_absolute_difference_in_changes_between_members_as_percent_of_their_mean_size": 13.8}, "r²SCAN-D4 against ωB97M-V": {"on_each_member's_sign": {"agree": 5, "disagree": 1}, "on_each_pair's_order": {"agree": 14, "disagree": 0, "too_close_to_tell": 1}, "mean_difference": -0.0617, "mean_absolute_difference_as_percent_of_the_mean_size": 17.5, "mean_absolute_difference_in_changes_between_members_as_percent_of_their_mean_size": 31.0}, "B2GP-PLYP-D3(BJ) against ωB97M-V": {"on_each_member's_sign": {"agree": 6, "disagree": 0}, "on_each_pair's_order": {"agree": 15, "disagree": 0}, "mean_difference": 0.0983, "mean_absolute_difference_as_percent_of_the_mean_size": 12.6, "mean_absolute_difference_in_changes_between_members_as_percent_of_their_mean_size": 24.3}}}, {"quantity": "the threshold at 0 K of dissociative ionisation, in eV", "methods_and_checks": ["A threshold is the least energy that an electron has to bring for the parts at rest, with no barrier or resonance calculated, and a negative one means that the step gives out energy. Single points in PySCF, in a triple-zeta basis with diffuse functions (quadruple zeta for CCSD(T)), on ωB97X-D3(BJ) structures, with a shared spin–orbit shift and, unless the value is vertical, zero-point energy. A member may never have been made. Each ion has the lowest form that any start reached. Other isomers weren't searched for, and may lie lower. The check that follows covers only the members that are marked as within it. On 16 measured thresholds of dissociative ionisation (of halomethanes, three hydrides and three carbonyls), ωB97M-V is off by a mean of 0.25 eV (2.1%), which passes the limit of 3% that was set beforehand, as do its trends."], "members": [{"member": "e⁻ + TiCl2(NMe2)2 → TiCl(NMe2)2⁺ + Cl + 2 e⁻", "ωB97M-V": 11.04, "PBE0-D3(BJ)": 10.98, "r²SCAN-D4": 11.03, "B2GP-PLYP-D3(BJ)": 10.97}, {"member": "e⁻ + ZrCl2(NMe2)2 → ZrCl(NMe2)2⁺ + Cl + 2 e⁻", "ωB97M-V": 11.17, "PBE0-D3(BJ)": 11.06, "r²SCAN-D4": 11.14, "B2GP-PLYP-D3(BJ)": 11.14}, {"member": "e⁻ + HfCl2(NMe2)2 → HfCl(NMe2)2⁺ + Cl + 2 e⁻", "ωB97M-V": 11.49, "PBE0-D3(BJ)": 11.38, "r²SCAN-D4": 11.45, "B2GP-PLYP-D3(BJ)": 11.44}, {"member": "e⁻ + SiCl2(NMe2)2 → SiCl(NMe2)2⁺ + Cl + 2 e⁻", "ωB97M-V": 10.7, "PBE0-D3(BJ)": 10.68, "r²SCAN-D4": 10.67, "B2GP-PLYP-D3(BJ)": 10.58, "CCSD(T)": 10.66}, {"member": "e⁻ + GeCl2(NMe2)2 → GeCl(NMe2)2⁺ + Cl + 2 e⁻", "ωB97M-V": 10.52, "PBE0-D3(BJ)": 10.46, "r²SCAN-D4": 10.48, "B2GP-PLYP-D3(BJ)": 10.41}, {"member": "e⁻ + SnCl2(NMe2)2 → SnCl(NMe2)2⁺ + Cl + 2 e⁻", "note": "In ωB97M-V the form found of SnCl(NMe2)2⁺ lies 0.56 eV above SnCl(NMe2) and NMe2⁺ (rearranged), so it's at best metastable, and a loose complex of those would be lower. The methods disagree on the spin of SnCl(NMe2)2⁺: the triplet is lower in PBE0-D3(BJ) and r²SCAN-D4, by up to 0.31 eV. The relaxed SnCl(NMe2)2⁺ is taken as the singlet in every method.", "ωB97M-V": 10.67, "PBE0-D3(BJ)": 10.58, "r²SCAN-D4": 10.62, "B2GP-PLYP-D3(BJ)": 10.54}], "agreement": {"margin": 0.05, "all methods": {"on_each_member's_sign": {"agree": 6, "disagree": 0}, "on_each_pair's_order": {"agree": 14, "disagree": 0, "too_close_to_tell": 1}}, "PBE0-D3(BJ) against ωB97M-V": {"on_each_member's_sign": {"agree": 6, "disagree": 0}, "on_each_pair's_order": {"agree": 14, "disagree": 0, "too_close_to_tell": 1}, "mean_difference": -0.075, "mean_absolute_difference_as_percent_of_the_mean_size": 0.7, "mean_absolute_difference_in_changes_between_members_as_percent_of_their_mean_size": 9.4}, "r²SCAN-D4 against ωB97M-V": {"on_each_member's_sign": {"agree": 6, "disagree": 0}, "on_each_pair's_order": {"agree": 14, "disagree": 0, "too_close_to_tell": 1}, "mean_difference": -0.0333, "mean_absolute_difference_as_percent_of_the_mean_size": 0.3, "mean_absolute_difference_in_changes_between_members_as_percent_of_their_mean_size": 3.6}, "B2GP-PLYP-D3(BJ) against ωB97M-V": {"on_each_member's_sign": {"agree": 6, "disagree": 0}, "on_each_pair's_order": {"agree": 14, "disagree": 0, "too_close_to_tell": 1}, "mean_difference": -0.085, "mean_absolute_difference_as_percent_of_the_mean_size": 0.8, "mean_absolute_difference_in_changes_between_members_as_percent_of_their_mean_size": 11.2}}}, {"quantity": "the threshold at 0 K of dissociative attachment, with the electron on what remains, in eV", "methods_and_checks": ["A threshold is the least energy that an electron has to bring for the parts at rest, with no barrier or resonance calculated, and a negative one means that the step gives out energy. Single points in PySCF, in a triple-zeta basis with diffuse functions (quadruple zeta for CCSD(T)), on ωB97X-D3(BJ) structures, with a shared spin–orbit shift and, unless the value is vertical, zero-point energy. A member may never have been made. Each ion has the lowest form that any start reached. Other isomers weren't searched for, and may lie lower. Thresholds of attachment aren't checked against measurements."], "members": [{"member": "e⁻ + TiCl2(NMe2)2 → TiCl(NMe2)2⁻ + Cl", "note": "The singlet of TiCl(NMe2)2⁻ lies too close to its triplet to be sure of its spin.", "ωB97M-V": 3.75, "PBE0-D3(BJ)": 3.89, "r²SCAN-D4": 4.27, "B2GP-PLYP-D3(BJ)": 4.31}, {"member": "e⁻ + ZrCl2(NMe2)2 → ZrCl(NMe2)2⁻ + Cl", "ωB97M-V": 4.83, "PBE0-D3(BJ)": 4.87, "r²SCAN-D4": 4.94, "B2GP-PLYP-D3(BJ)": 4.87}, {"member": "e⁻ + HfCl2(NMe2)2 → HfCl(NMe2)2⁻ + Cl", "ωB97M-V": 5.07, "PBE0-D3(BJ)": 5.05, "r²SCAN-D4": 5.16, "B2GP-PLYP-D3(BJ)": 5.05}, {"member": "e⁻ + SiCl2(NMe2)2 → SiCl(NMe2)2⁻ + Cl", "ωB97M-V": 3.28, "PBE0-D3(BJ)": 3.33, "r²SCAN-D4": 3.33, "B2GP-PLYP-D3(BJ)": 3.33, "CCSD(T)": 3.27}, {"member": "e⁻ + GeCl2(NMe2)2 → GeCl(NMe2)2⁻ + Cl", "ωB97M-V": 1.59, "PBE0-D3(BJ)": 1.68, "r²SCAN-D4": 1.62, "B2GP-PLYP-D3(BJ)": 1.67}, {"member": "e⁻ + SnCl2(NMe2)2 → SnCl(NMe2)2⁻ + Cl", "ωB97M-V": 0.94, "PBE0-D3(BJ)": 0.99, "r²SCAN-D4": 0.95, "B2GP-PLYP-D3(BJ)": 0.92}], "agreement": {"margin": 0.05, "all methods": {"on_each_member's_sign": {"agree": 6, "disagree": 0}, "on_each_pair's_order": {"agree": 15, "disagree": 0}}, "PBE0-D3(BJ) against ωB97M-V": {"on_each_member's_sign": {"agree": 6, "disagree": 0}, "on_each_pair's_order": {"agree": 15, "disagree": 0}, "mean_difference": 0.0583, "mean_absolute_difference_as_percent_of_the_mean_size": 2.0, "mean_absolute_difference_in_changes_between_members_as_percent_of_their_mean_size": 3.1}, "r²SCAN-D4 against ωB97M-V": {"on_each_member's_sign": {"agree": 6, "disagree": 0}, "on_each_pair's_order": {"agree": 15, "disagree": 0}, "mean_difference": 0.135, "mean_absolute_difference_as_percent_of_the_mean_size": 4.2, "mean_absolute_difference_in_changes_between_members_as_percent_of_their_mean_size": 9.2}, "B2GP-PLYP-D3(BJ) against ωB97M-V": {"on_each_member's_sign": {"agree": 6, "disagree": 0}, "on_each_pair's_order": {"agree": 15, "disagree": 0}, "mean_difference": 0.115, "mean_absolute_difference_as_percent_of_the_mean_size": 4.0, "mean_absolute_difference_in_changes_between_members_as_percent_of_their_mean_size": 10.4}}}]}